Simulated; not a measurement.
{"formula": "Na2SrV3O9", "space_group": "P2_1/c", "property": "electric field gradients and quadrupole couplings", "method": {"name": "r²SCAN+U (U = 1 eV on V)", "program": "dft", "known_error": "In our tests on 74 crystals, none a known magnet or with a U, 83 quadrupole couplings lay typically 10% from the measured ones, but small ones can be far off, and in four salts with nearly degenerate d orbitals Fe's Mössbauer splittings were mostly 1.6 to 3 times too large."}, "notes": ["The gradients are for atoms at rest. Vzz is the tensor's principal value of largest size. A coupling is the size of eQVzz/h, for the isotope's tabulated quadrupole moment Q (Stone, IAEA, INDC(NDS)-0833, 2021). A site's number counts its element's sites in the structure's order.", "The gradients are those of the magnetic state, whose order, uneven filling of the orbitals or slight distortion can give a site a gradient or an asymmetry that the structure's symmetry forbids. Where it makes a site's atoms differ, the largest is given. An NQR line leaves out the hyperfine field of that order, which would split it.", "The remaining notes are on the crystal's structure and ground state.", "r²SCAN+U can choose the wrong magnetic order, or give one to a crystal that really has none.", "A U can give moments to a compound with one d electron that really has none, as it does the metal SrVO₃, and VO₂, whose ions really pair."], "caution": "Some of these results are doubtful; see the notes after them.", "values": {"sites": {"Na1": {"Vzz_1e21_V_per_m2": -0.86, "asymmetry": 0.29, "Vzz_axis": "at 39° to its shortest bond (to O)", "isotope": "23Na", "quadrupole_coupling_size_MHz": 2.15, "highest_NQR_line_MHz": 1.09}, "Na2": {"Vzz_1e21_V_per_m2": 0.86, "asymmetry": 0.74, "Vzz_axis": "at 68° to its shortest bond (to O)", "isotope": "23Na", "quadrupole_coupling_size_MHz": 2.15, "highest_NQR_line_MHz": 1.17}, "Sr": {"Vzz_1e21_V_per_m2": -3.84, "asymmetry": 0.68, "isotope": "87Sr", "quadrupole_coupling_size_MHz": 28.3, "highest_NQR_line_MHz": 4.54}, "V1": {"Vzz_1e21_V_per_m2": -5.52, "asymmetry": 0.8, "isotope": "51V", "quadrupole_coupling_size_MHz": 6.94, "highest_NQR_line_MHz": 1.39}, "V2": {"Vzz_1e21_V_per_m2": 3.15, "asymmetry": 0.91, "isotope": "51V", "quadrupole_coupling_size_MHz": 3.97, "highest_NQR_line_MHz": 0.773}, "V3": {"Vzz_1e21_V_per_m2": 9.22, "asymmetry": 0.06, "isotope": "51V", "quadrupole_coupling_size_MHz": 11.6, "highest_NQR_line_MHz": 2.48}, "O1": {"Vzz_1e21_V_per_m2": 4.09, "asymmetry": 0.35, "isotope": "17O", "quadrupole_coupling_size_MHz": 2.53, "highest_NQR_line_MHz": 0.742}, "O2": {"Vzz_1e21_V_per_m2": 3.89, "asymmetry": 0.66, "isotope": "17O", "quadrupole_coupling_size_MHz": 2.41, "highest_NQR_line_MHz": 0.673}, "O3": {"Vzz_1e21_V_per_m2": -1.71, "asymmetry": 0.4, "isotope": "17O", "quadrupole_coupling_size_MHz": 1.06, "highest_NQR_line_MHz": 0.309}, "O4": {"Vzz_1e21_V_per_m2": -1.3, "asymmetry": 0.53, "isotope": "17O", "quadrupole_coupling_size_MHz": 0.805, "highest_NQR_line_MHz": 0.23}, "O5": {"Vzz_1e21_V_per_m2": -2.49, "asymmetry": 0.17, "isotope": "17O", "quadrupole_coupling_size_MHz": 1.54, "highest_NQR_line_MHz": 0.46}, "O6": {"Vzz_1e21_V_per_m2": 1.3, "asymmetry": 0.86, "isotope": "17O", "quadrupole_coupling_size_MHz": 0.808, "highest_NQR_line_MHz": 0.219}, "O7": {"Vzz_1e21_V_per_m2": 0.31, "asymmetry": 0.31, "isotope": "17O", "quadrupole_coupling_size_MHz": 0.193, "highest_NQR_line_MHz": 0.057}, "O8": {"Vzz_1e21_V_per_m2": 4.12, "asymmetry": 0.25, "isotope": "17O", "quadrupole_coupling_size_MHz": 2.55, "highest_NQR_line_MHz": 0.756}, "O9": {"Vzz_1e21_V_per_m2": -3.71, "asymmetry": 0.97, "isotope": "17O", "quadrupole_coupling_size_MHz": 2.3, "highest_NQR_line_MHz": 0.611}}}, "structure": {"cell": {"a": 5.406, "b": 14.864, "c": 10.11, "beta": 97.79}, "sites": [["Na", "4e", 0.2358, 0.2081, 0.03], ["Na", "4e", 0.2486, 0.5659, 0.478], ["Sr", "4e", 0.2592, 0.6138, 0.0295], ["V", "4e", 0.2078, 0.0488, 0.2948], ["V", "4e", 0.2117, 0.7378, 0.7542], ["V", "4e", 0.294, 0.0993, 0.7169], ["O", "4e", 0.0327, 0.0148, 0.6467], ["O", "4e", 0.0368, 0.1918, 0.6718], ["O", "4e", 0.1747, 0.0609, 0.1296], ["O", "4e", 0.188, 0.7174, 0.59], ["O", "4e", 0.2488, 0.1428, 0.3875], ["O", "4e", 0.2471, 0.6515, 0.2765], ["O", "4e", 0.3472, 0.089, 0.8781], ["O", "4e", 0.4784, 0.5138, 0.8503], ["O", "4e", 0.4805, 0.6883, 0.8407]], "relaxed_in": "r²SCAN+U (U = 1 eV on V)", "starting_structure": "a measured one from the Crystallography Open Database"}, "ground_state": {"method": "r²SCAN+U", "program": "dft", "energy_above_hull_meV_per_atom": 0, "magnetic_order": "antiferromagnetic"}, "notes_on_the_results": {"notes": ["Where the asymmetry is near 1, Vzz's sign and axis say little.", "The remaining notes are on the crystal's structure and ground state.", "The electrons with a U may settle in several states, and this is the lowest that a search found in this cell."]}, "run_times": {"this_property": ["r²SCAN+U single point with electric field gradients (120 atoms, 28 k-points, spin-polarised): 4.8 min on 32 vCPUs (AMD EPYC)."]}}